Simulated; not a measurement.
{"series": "RhI*, on the clean faces of conductors", "what_changes": "the face", "about": "These values are gathered from the members' own records, and the series may have further members that aren't given here. A pair of members is compared in the methods that have both. The methods disagree on it if two put it in opposite orders, each by more than any stated margin, and it's otherwise too close to tell if one is within that margin. Signs are counted likewise. A percentage is null where the mean size is within the margin. Agreement between methods doesn't show that they're right.", "quantities": [{"quantity": "the energy of Rh(solid) + HI(g) → RhI* + 0.5 H2(g), in eV", "methods_and_checks": ["Plane-wave PAW DFT. rev-vdW-DF2 made the structures and vibrations, from starts that learned potentials proposed, and r²SCAN+rVV10, optB88-vdW and RPBE are single points on those structures. optB88-vdW is close kin to rev-vdW-DF2, so their agreement shows little, and RPBE has no dispersion, so it binds large fragments too weakly. A star marks what is adsorbed. Each fragment is alone in its cell on a clean face, where a film that grows is crowded and rough. Energies are electronic, with no zero-point energy unless they say so. Against 9 binding energies of H, O and small molecules on Ru, Rh and Ir, derived from measurements, the mean absolute error was 0.33 eV (29% of the mean size) in rev-vdW-DF2, 0.49 (43%) in r²SCAN+rVV10, 0.33 (29%) in optB88-vdW and 0.29 (25%) in RPBE. In rev-vdW-DF2, all of them were too strong. RPBE's error is mostly that of NH₃ and two alkanes, which it binds too weakly or not at all. In rev-vdW-DF2, 7 differences between them of over 0.2 eV (0.61 on average) were 25% off, and 100% had the right sign. So rev-vdW-DF2 missed our pass mark (0.2 eV and 25%, with differences under 50% off and 85% right in sign). Trends between faces are barely tested. No measured case had a halogen, a precursor or a large ligand, or was on Mo or a compound. In all 26 whole reactions that were checked against tabulated enthalpies (of metal halides, carbonyls and RuO₄), all four methods put the way from the gaseous precursor to the film too far uphill, by a mean 1.6 to 1.9 eV a molecule (47% to 57% of the mean size). Their spread doesn't show this error, and how it's shared among the steps is unknown."], "members": [{"member": "MnP-type RhSi(011)", "rev-vdW-DF2": -1.32, "r²SCAN+rVV10": -1.41, "optB88-vdW": -1.4, "RPBE": -0.95}, {"member": "Rh(111)", "rev-vdW-DF2": -0.76, "r²SCAN+rVV10": -0.94, "optB88-vdW": -0.79, "RPBE": -0.29}, {"member": "RhAl(110)", "rev-vdW-DF2": -1.08, "r²SCAN+rVV10": -1.23, "optB88-vdW": -1.16, "RPBE": -0.79}], "agreement": {"margin": 0.05, "all methods but RPBE": {"on_each_member's_sign": {"agree": 3, "disagree": 0}, "on_each_pair's_order": {"agree": 3, "disagree": 0}}, "all methods": {"on_each_member's_sign": {"agree": 3, "disagree": 0}, "on_each_pair's_order": {"agree": 3, "disagree": 0}}, "r²SCAN+rVV10 against rev-vdW-DF2": {"on_each_member's_sign": {"agree": 3, "disagree": 0}, "on_each_pair's_order": {"agree": 3, "disagree": 0}, "mean_difference": -0.14, "mean_absolute_difference_as_percent_of_the_mean_size": 13.3, "mean_absolute_difference_in_changes_between_members_as_percent_of_their_mean_size": 16.1}, "optB88-vdW against rev-vdW-DF2": {"on_each_member's_sign": {"agree": 3, "disagree": 0}, "on_each_pair's_order": {"agree": 3, "disagree": 0}, "mean_difference": -0.0633, "mean_absolute_difference_as_percent_of_the_mean_size": 6.0, "mean_absolute_difference_in_changes_between_members_as_percent_of_their_mean_size": 8.9}, "RPBE against rev-vdW-DF2": {"on_each_member's_sign": {"agree": 3, "disagree": 0}, "on_each_pair's_order": {"agree": 3, "disagree": 0}, "mean_difference": 0.377, "mean_absolute_difference_as_percent_of_the_mean_size": 35.8, "mean_absolute_difference_in_changes_between_members_as_percent_of_their_mean_size": 32.1}}}]}